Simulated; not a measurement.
{"formula": "HfS3", "space_group": "P2_1/m", "property": "Raman spectrum", "method": {"name": "harmonic modes at Γ, from force constants by displacements in r²SCAN+rVV10, and Born charges and Raman tensors by perturbation theory in r²SCAN, with Placzek's formula for a powder's areas at 532 nm and 300 K, off resonance", "program": "The DFT code, with our own scripts for the modes, their symmetries and their areas", "known_error": "In our tests on 40 insulators, half of 110 measured Raman lines were met within 1.4%, and nine in ten within 7%; the line of largest area was the one that is measured strongest in 8 of 10 crystals (whose spectra we took from memory), and no efficiency was set against a measured one."}, "notes": ["Strongest means of largest area. Widths aren't calculated, and a narrow line may stand taller.", "The values leave out spin–orbit coupling.", "The remaining notes are on the crystal's structure and ground state.", "The gap in r²SCAN+rVV10 is typically 20 to 30% too narrow, by our tests."], "caution": "Some of these results are doubtful; see the notes after them.", "structure": {"cell": {"a": 5.104, "b": 3.596, "c": 8.987, "beta": 97.43}, "sites": [["Hf", "2e", 0.2149, 0.25, 0.3453], ["S", "2e", 0.0302, 0.25, 0.8277], ["S", "2e", 0.6233, 0.25, 0.8301], ["S", "2e", 0.7377, 0.25, 0.4466]], "relaxed_in": "r²SCAN+rVV10", "starting_structure": "a calculated one from the Materials Project"}, "values": {"lines_allowed_by_symmetry": 12, "strongest_line_cm-1": 531, "strongest_line_percent_of_area": 61, "strongest_line_efficiency_1e-9_per_cm_per_sr": 5400, "total_efficiency_1e-9_per_cm_per_sr": 8800, "lines": [{"frequency_cm-1": 73, "symmetry": "Ag", "area_percent_of_strongest": "<1", "kinetic_energy_and_motion": "Hf 66%, S 34%"}, {"frequency_cm-1": 126, "symmetry": "Ag", "area_percent_of_strongest": 10, "kinetic_energy_and_motion": "Hf 74%, S 26%"}, {"frequency_cm-1": 126, "symmetry": "Bg", "area_percent_of_strongest": 5, "kinetic_energy_and_motion": "S 100%; turns S₂ groups"}, {"frequency_cm-1": 215, "symmetry": "Bg", "area_percent_of_strongest": 6, "kinetic_energy_and_motion": "S 76%, Hf 24%; shifts S₂ groups"}, {"frequency_cm-1": 242, "symmetry": "Bg", "area_percent_of_strongest": 3, "kinetic_energy_and_motion": "S 100%"}, {"frequency_cm-1": 258, "symmetry": "Ag", "area_percent_of_strongest": 4, "kinetic_energy_and_motion": "S 86%; stretches Hf–S"}, {"frequency_cm-1": 266, "symmetry": "Ag", "area_percent_of_strongest": 24, "kinetic_energy_and_motion": "S 81%, Hf 19%; shifts S₂ groups"}, {"frequency_cm-1": 322, "symmetry": "Ag", "area_percent_of_strongest": 8, "kinetic_energy_and_motion": "S 96%; stretches Hf–S"}, {"frequency_cm-1": 531, "symmetry": "Ag", "area_percent_of_strongest": 100, "kinetic_energy_and_motion": "S 99%; stretches S–S"}], "other_lines_cm-1": [81, 109, 333], "optical_modes_by_where_symmetry_allows_them": {"Raman": "8Ag + 4Bg", "infrared": "3Au + 6Bu"}, "mean_electronic_permittivity": 6.8}, "ground_state": {"method": "r²SCAN+rVV10", "program": "dft", "energy_above_hull_meV_per_atom": 0, "magnetic_order": "none"}, "notes_on_the_results": {"notes": ["Of the 12 lines, 9 are described in full. What is described has about 98% of the area, and takes in the 8 strongest.", "With a least direct gap of only 1.50 eV in r²SCAN+rVV10, the Raman strengths are rough, and in our test a gap of 1.2 eV gave ZnO the wrong strongest line. They grow fast as a gap narrows, so any error in the gap shows in them, and a laser of 2.33 eV that is near the real gap, or above it, gives other strengths, by resonance.", "A separate calculation of its harmonic spectrum, by frozen waves, found no imaginary mode at its own wavevectors."]}, "run_times": {"this_property": ["r²SCAN+rVV10 finite-difference Γ-point phonons with their ground state (8 atoms, 96 k-points): 1.9 min on 16 vCPUs (AMD EPYC).", "r²SCAN DFPT permittivity and Born charges with their ground state (8 atoms, 96 k-points, 640-point k-mesh for the field's response in a reduced basis): 5.2 min on 16 vCPUs (AMD EPYC).", "r²SCAN DFPT Raman tensors and χ⁽²⁾ with their ground state (8 atoms, 105 k-points, 720-point k-mesh for the field's response in a reduced basis): 13 min on 16 vCPUs (AMD EPYC).", "Together these used 5.4 vCPU-hours."]}}